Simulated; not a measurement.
{"formula": "Hf4AlGeC2", "space_group": "P-6m2", "property": "optical response and colour of a metal", "method": {"name": "r²SCAN", "program": "dft", "known_error": "In our tests on 21 metals, its reflectance near 633 nm missed the measured one by 4 percentage points in the median, but by 19 to 28 in copper, TiN and AuAl₂, and in an earlier test by 38 in VN."}, "notes": ["The spectrum is that of independent particles, without local fields or spin–orbit coupling. The free electrons' damping isn't calculated, but taken as 0.1 eV. The transitions between bands are smeared by 0.1 eV, and their lifetimes, which would smooth peaks and dips, are left out.", "A reflectance is a flat surface's at normal incidence, and the colour is that of its mirror reflection in daylight. They and ε are means over polarisations. The film is free-standing and has that mean ε, and the sunlight is AM1.5G. The sphere is far smaller than the wavelength, and a value for a range is a mean over photon energy.", "The lowest plasmon is taken as the first energy at which ε₁ rises through zero with an ε₂ under 2, or under 5 if that zero is sharp. The strongest peak of energy loss can lie far higher. Over 8 eV ε₁ often grazes zero, so the plasmon can be many eV wide, and another zero could have counted. Its energy hasn't been tested against measurement."], "values": {"unscreened_plasma_energy_of_free_electrons_eV": 4.26, "least_unscreened_plasma_energy_over_polarisations_eV": 3.15, "polarisation_of_plasmon_and_onset": "across c", "lowest_plasmon_eV": 19.51, "interband_onset_eV": null, "reflectance_percent": {"450 nm": 42, "550 nm": 45, "633 nm": 54, "650 nm": 56}, "permittivity_at_633_nm": {"ε1": -2.8, "ε2": 16}, "interband_ε2": {"0.5 eV": 30, "0.75 eV": 27, "1 eV": 30, "1.25 eV": 25, "1.5 eV": 22, "2 eV": 14, "3 eV": 13, "5 eV": 8.1}, "plasmonic_quality_−ε1/ε2_at_633_nm": 0.18, "colour_CIELAB": {"L*": 74, "a*": 4, "b*": 4, "C*": 6}, "sunlight_absorbed_by_an_opaque_piece_percent": 46, "daylight_through_a_10_nm_film_percent": 32, "width_of_hyperbolic_range_eV": 0.0, "absorption_of_a_small_sphere_in_water_um2_per_um3": {"400 to 700 nm": 16, "700 to 1350 nm": 5.3}, "mean_interband_ε2_from_800_to_2500_nm": 27}, "structure": {"cell": {"a": 3.279, "c": 13.901}, "sites": [["Hf", "2g", 0, 0, 0.3459], ["Hf", "2h", "1/3", "2/3", 0.1664], ["Al", "1a", 0, 0, 0], ["Ge", "1d", "1/3", "2/3", 0.5], ["C", "2i", "2/3", "1/3", 0.2569]], "relaxed_in": "r²SCAN", "starting_structure": "a calculated one from the Open Quantum Materials Database"}, "ground_state": {"method": "r²SCAN", "program": "dft", "energy_above_hull_meV_per_atom": 55, "magnetic_order": "none"}, "notes_on_the_results": {"notes": ["The free electrons' plasma energy is 4.26 eV (4.7 across c and 3.1 along c). The plasmon is given for light polarised across c, where the crystal conducts best. That polarisation's ε₁ first rises through zero at 0.95 eV, but with an ε₂ of 34 that is too damped to count as a plasmon. The lowest zero that is sharp, or has little loss, is the plasmon at 19.51 eV.", "For light polarised across c, the ε₂ of the transitions between bands is already over 1 at 0.3 eV, the lowest energy that is looked at, so no onset is given. A clear window, in which it stays under 1 just above the plasmon, is looked for only where the plasmon lies under 5 eV.", "At 633 nm, by axis, ε is −5.9 + 16i across c and 3.5 + 15i along c. Depending on the polarisation, it reflects 58% across c and 46% along c, a contrast of 13 points by the unrounded values.", "The absorption of a small sphere of it in water has no strong, clear peak between 0.5 and 5 eV, but rises to 57 μm² per μm³ by 5 eV. The sphere's plasmon needs ε₁ near −3.5 and a small ε₂.", "From 0.97 eV to 2.30 eV, ε₁ is negative for one polarisation and positive for another, and that is the widest of several such stretches. But to count as hyperbolic it has to be larger in size than ε₂ in both, and no such range is 0.05 eV wide. Within that stretch it comes nearest at 2.03 eV, where ε is −4.2 + 14i across c and 4.0 + 14i along c."]}, "run_times": {"this_property": ["r²SCAN single point with independent-particle optics (8 atoms, 676 k-points, 126 bands, k·p interpolation between the k-points): 2.2 min on 4 vCPUs (AMD EPYC)."]}}